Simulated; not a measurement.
{"molecule": "NiClBr", "what": "How bromochloronickel ionises, takes up an electron and breaks into ions, in the gas", "formula": "BrClNi", "about": "Each species is calculated as one molecule in vacuum, in its lowest form found. Molecules are chosen to fill series, and some have never been made.", "series": ["The ions of MClBr, in the gas", "The ions of NiBrX, in the gas", "The ions of NiClX, in the gas", "The ions of NiCl₂₋ₙBrₙ, in the gas", "Ions by the loss of Cl from MClBr, in the gas", "Ions by the loss of X from NiBrX, in the gas", "Ions by the loss of Cl from NiClX, in the gas", "Ions by the loss of Br from MClBr, in the gas", "Ions by the loss of Br from NiBrX, in the gas", "Ions by the loss of X from NiClX, in the gas"], "method": {"program": "PySCF 2.15.1, with density fitting. Our own code converges most of its orbitals, by direct minimisation, moves the atoms, and does some of its sums in a faster order.", "structures": "Relaxed in ωB97X-D3(BJ) and def2-TZVP (def2-SVP on C and H past 12 atoms), with core potentials beyond Kr, and with diffuse s and p functions for an anion. Differences of its forces gave the harmonic vibrations. Hirshfeld's charges and spins rest on spherical, spin-restricted Hartree–Fock atoms in their ground configurations, with fractional fillings.", "search": "A neutral's shapes, conformers and spins were searched with the learned potential OrbMol-v2, and then with DFT. Each ion was relaxed in its likely spins, first in def2-SVP, from the neutral's structure, from forms that the potential proposed and, with up to 8 atoms, from stretched and bent ones. It's the lowest form that any start reached, even if its bonds changed. Other isomers weren't searched for, and may lie lower.", "energies": "Differences of single points on those structures, with all electrons and scalar relativity (X2C), in x2c-TZVPPall with diffuse s, p and d functions (on H, x2c-TZVPall with a diffuse s). Each electronic state is the lowest found in ωB97X-D3(BJ), and the other methods start from it. Open shells are unrestricted, and so is a singlet where that was found to lower it. The main method is ωB97M-V, whose VV10 term is added after convergence, and B2GP-PLYP is a double hybrid. Each species has the spin that is lowest in ωB97M-V, unless all three other functionals put another lower. PBE0, and r²SCAN more so, tend to spread a hole or an extra electron too widely, which makes such ions too stable. An anion counts only if it holds its electron, in ωB97M-V and at its own structure, since the energy of one that doesn't depends on the basis.", "CCSD(T)": "On BHandHLYP's determinant of the same state, in x2c-QZVPPall with diffuse s to f functions (on H, x2c-TZVPPall with diffuse s and p). The empty orbitals are cut to the natural ones with fillings over about 10⁻⁴, and MP2 adds the rest. The valence is correlated, with the outer core of groups 1 to 12 and the filled d shell of groups 13 and 14. It isn't extrapolated to a complete basis.", "shared_terms": "Every method's value includes the same spin–orbit shift, from two-component X2C with Boettger's screening, in a split-valence basis, with 30% exact and 70% non-collinear Slater exchange, whose spin part is scaled where a transition metal's spin would otherwise change. In tests that scaling itself lowered a state by up to 0.14 eV (2% of an ionisation energy), and which states had it isn't recorded. The shift can also miss much of a degenerate level's lowering, which matters most in small radicals of heavy metals. Adiabatic values and thresholds are for 0 K, with the same unscaled zero-point energies. Vertical ones have none. An affinity is positive where the anion lies below the neutral.", "neutrals_whose_search_was_refined_in_PBE0-D3(BJ)_in_dft": ["NiBr", "NiCl"]}, "checks_against_measurements": ["On 24 measured vertical ionisation energies of transition metals' compounds (d⁰ and d¹⁰ halides and oxides, metallocenes and two carbonyls), ωB97M-V is off by a mean of 0.22 eV (2.3%), which passes the limit of 5% that was set beforehand, as do its trends. It had no case like this one, so this counts as unchecked.", "On 23 measured adiabatic ionisation energies of transition metals' compounds (small oxides, carbonyls, Cp compounds and three monofluorides), ωB97M-V is off by a mean of 0.22 eV (2.9%), which passes the limit of 5% that was set beforehand, as do its trends. It had no case like this one, so this counts as unchecked.", "On 36 measured adiabatic electron affinities of transition metals' compounds (mostly oxides and carbonyls, with only two halides), ωB97M-V is off by a mean of 0.20 eV (9.8%), which passes the limit of 12% that was set beforehand, as do its trends. It had no case like this one, so this counts as unchecked.", "On 14 measured vertical detachment energies (two thirds of them of metal halides' closed-shell anions), ωB97M-V is off by a mean of 0.13 eV (2.7%), but that is too few to judge. It gave no value for 1 more. Its mean signed error is -2.0%, and its largest is 0.22 eV. Its differences between related molecules are 17% off, and 5 of the 5 that are clearly not zero have the right sign. The other methods' mean errors are PBE0-D3(BJ) 11.1% on 14, r²SCAN-D4 15.0% on 14, B2GP-PLYP-D3(BJ) 5.4% on 14, CCSD(T) 1.2% on 14.", "On 16 measured thresholds of dissociative ionisation (of halomethanes, three hydrides and three carbonyls), ωB97M-V is off by a mean of 0.25 eV (2.1%), which passes the limit of 3% that was set beforehand, as do its trends. It had no case like this one, so this counts as unchecked.", "Vertical affinities and the other thresholds have no check of their own."], "check_of_the_search": "120 of these molecules, of up to 25 atoms, were drawn at random and calculated again from other starts, with twice the search. Of 63 main-group ones, 59 kept their ionisation energies and adiabatic affinity within 0.05 eV (about 0.5% of an ionisation energy), and in 1 a value changed by over 0.2 eV or only one search found the ion. Of 57 with a transition metal, 54 kept their ionisation energies and adiabatic affinity within 0.05 eV (about 0.5% of an ionisation energy), and in none a value changed by over 0.2 eV or only one search found the ion.", "check_in_a_second_code": "Psi4 1.11 repeated ωB97M-V's single points for 56 small molecules drawn at random, from its own first guess and with no search for the electronic state. Of 99 adiabatic ionisation energies and affinities, 88 agree within 0.02 eV (about 0.2% of an ionisation energy, or 1% of an affinity), and 9 differ by over 0.1 eV. In 8 of those Psi4's total energies are the higher, as they would be if it stopped in a higher state. The median difference is 0.3 meV. ", "doubts": ["Some of these results are doubtful; see the notes after them."], "ionisation": {"vertical_ionisation_energy": {"eV": {"ωB97M-V": 10.89, "PBE0-D3(BJ)": 10.65, "r²SCAN-D4": 10.4, "B2GP-PLYP-D3(BJ)": 10.98, "CCSD(T)": 10.95}, "agreement": "They agree on its sign, and span 0.58 eV (5% of ωB97M-V's).", "of_which_eV": {"spin–orbit": -0.04}}, "adiabatic_ionisation_energy": {"eV": {"ωB97M-V": 10.76, "PBE0-D3(BJ)": 10.63, "r²SCAN-D4": 10.47, "B2GP-PLYP-D3(BJ)": 10.82, "CCSD(T)": 10.84}, "agreement": "They agree on its sign, and span 0.37 eV (3% of ωB97M-V's).", "of_which_eV": {"zero-point": -0.01, "spin–orbit": -0.09}}, "the_ion's_relaxation_from_the_neutral's_structure_in_ωB97M-V_eV": -0.08, "the_orbital_that_is_emptied_in_ωB97M-V": {"percent_on": {"Ni 3d": 71, "Br 4p": 20, "Ni 4s": 5}, "rms_radius_Å": 1.3, "without_that_electron_it_is_a": "quartet"}}, "attachment": {"vertical_electron_affinity": {"eV": {"ωB97M-V": 2.99, "PBE0-D3(BJ)": 2.82, "r²SCAN-D4": 2.62, "B2GP-PLYP-D3(BJ)": 3.46, "CCSD(T)": 3.04}, "agreement": "They agree on its sign, and span 0.84 eV (28% of ωB97M-V's).", "of_which_eV": {"spin–orbit": 0.02}}, "adiabatic_electron_affinity": {"eV": {"ωB97M-V": 3.06, "PBE0-D3(BJ)": 2.87, "r²SCAN-D4": 2.65, "B2GP-PLYP-D3(BJ)": 3.5, "CCSD(T)": 3.11}, "agreement": "They agree on its sign, and span 0.85 eV (28% of ωB97M-V's).", "of_which_eV": {"zero-point": 0.01, "spin–orbit": 0.02}}, "anion's_vertical_detachment_energy": {"eV": {"ωB97M-V": 3.17, "PBE0-D3(BJ)": 3.0, "r²SCAN-D4": 2.8, "B2GP-PLYP-D3(BJ)": 3.6, "CCSD(T)": 3.25}, "agreement": "They agree on its sign, and span 0.80 eV (25% of ωB97M-V's).", "of_which_eV": {"spin–orbit": 0.02}}, "the_ion's_relaxation_from_the_neutral's_structure_in_ωB97M-V_eV": -0.06, "the_extra_electron's_orbital_in_the_relaxed_anion_in_ωB97M-V": {"percent_on": {"Ni 3d": 88, "Br 4p": 6, "Cl 3p": 5}, "rms_radius_Å": 1.1, "without_that_electron_it_is_a": "triplet"}}, "breaking": {"a_threshold_is": "The least energy that an electron has to bring, for two parts at rest in their lowest forms. An ion can appear later than that, since no barrier or rate of breaking is calculated, and attachment happens only at the molecule's resonances, which aren't calculated either. A negative threshold means that the step gives out energy. To break a bond into neutrals or an ion pair, an electron usually has to excite the molecule first, which can take several eV more than the energy given. Only the breaks that are listed were calculated, and another, such as one within a ligand or the loss of H2 or HX, may need less.", "breaks": [{"parts": [{"species": "NiBr", "name": "nickel monobromide", "spins": {"NiBr": "doublet", "NiBr⁺": "triplet", "NiBr⁻": "triplet"}, "in_ωB97M-V_eV": {"adiabatic ionisation energy": 9.01, "adiabatic electron affinity": 1.35}}, {"species": "Cl", "name": "chlorine atom", "spins": {"Cl": "doublet", "Cl⁺": "triplet", "Cl⁻": "singlet"}, "in_ωB97M-V_eV": {"adiabatic ionisation energy": 12.99, "adiabatic electron affinity": 3.59}}], "thresholds": [{"bond dissociation energy at 0 K": "NiClBr → NiBr + Cl", "eV": {"ωB97M-V": 3.65, "PBE0-D3(BJ)": 3.81, "r²SCAN-D4": 4.23, "B2GP-PLYP-D3(BJ)": 3.18, "CCSD(T)": 3.76}, "agreement": "They agree on its sign, and span 1.05 eV (29% of ωB97M-V's).", "of_which_eV": {"zero-point": -0.04, "spin–orbit": -0.07}}, {"dissociative ionisation": "e⁻ + NiClBr → NiBr⁺ + Cl + 2 e⁻", "eV": {"ωB97M-V": 12.66, "PBE0-D3(BJ)": 12.64, "r²SCAN-D4": 12.78, "B2GP-PLYP-D3(BJ)": 12.73, "CCSD(T)": 12.83}, "agreement": "They agree on its sign, and span 0.19 eV (2% of ωB97M-V's).", "of_which_eV": {"zero-point": -0.03, "spin–orbit": -0.09}, "dissociation_energy_of_NiClBr⁺_into_these_in_ωB97M-V_eV": 1.91}, {"dissociative ionisation": "e⁻ + NiClBr → NiBr + Cl⁺ + 2 e⁻", "eV": {"ωB97M-V": 16.63, "PBE0-D3(BJ)": 16.78, "r²SCAN-D4": 17.25, "B2GP-PLYP-D3(BJ)": 16.06, "CCSD(T)": 16.66}, "agreement": "They agree on its sign, and span 1.19 eV (7% of ωB97M-V's).", "of_which_eV": {"zero-point": -0.04, "spin–orbit": -0.04}, "dissociation_energy_of_NiClBr⁺_into_these_in_ωB97M-V_eV": 5.88}, {"dissociative attachment": "e⁻ + NiClBr → NiBr⁻ + Cl", "eV": {"ωB97M-V": 2.3, "PBE0-D3(BJ)": 2.37, "r²SCAN-D4": 2.57, "B2GP-PLYP-D3(BJ)": 2.55, "CCSD(T)": 2.42}, "agreement": "They agree on its sign, and span 0.27 eV (12% of ωB97M-V's).", "of_which_eV": {"zero-point": -0.04, "spin–orbit": -0.04}, "dissociation_energy_of_NiClBr⁻_into_these_in_ωB97M-V_eV": 5.35}, {"dissociative attachment": "e⁻ + NiClBr → NiBr + Cl⁻", "eV": {"ωB97M-V": 0.06, "PBE0-D3(BJ)": 0.29, "r²SCAN-D4": 0.66, "B2GP-PLYP-D3(BJ)": -0.33, "CCSD(T)": 0.24}, "agreement": "They disagree on its sign, and span 0.99 eV (1650% of ωB97M-V's).", "of_which_eV": {"zero-point": -0.04, "spin–orbit": -0.03}, "dissociation_energy_of_NiClBr⁻_into_these_in_ωB97M-V_eV": 3.12}, {"ion pair": "e⁻ + NiClBr → NiBr⁺ + Cl⁻ + e⁻", "eV": {"ωB97M-V": 9.07, "PBE0-D3(BJ)": 9.12, "r²SCAN-D4": 9.21, "B2GP-PLYP-D3(BJ)": 9.23, "CCSD(T)": 9.3}, "agreement": "They agree on its sign, and span 0.23 eV (3% of ωB97M-V's).", "of_which_eV": {"zero-point": -0.03, "spin–orbit": -0.05}}]}, {"parts": [{"species": "NiCl", "name": "nickel monochloride", "spins": {"NiCl": "doublet", "NiCl⁺": "triplet", "NiCl⁻": "triplet"}, "in_ωB97M-V_eV": {"adiabatic ionisation energy": 9.22, "adiabatic electron affinity": 1.34}}, {"species": "Br", "name": "bromine atom", "spins": {"Br": "doublet", "Br⁺": "triplet", "Br⁻": "singlet"}, "in_ωB97M-V_eV": {"adiabatic ionisation energy": 11.71, "adiabatic electron affinity": 3.23}}], "thresholds": [{"bond dissociation energy at 0 K": "NiClBr → NiCl + Br", "eV": {"ωB97M-V": 3.1, "PBE0-D3(BJ)": 3.37, "r²SCAN-D4": 3.76, "B2GP-PLYP-D3(BJ)": 3.73, "CCSD(T)": 3.35}, "agreement": "They agree on its sign, and span 0.66 eV (21% of ωB97M-V's).", "of_which_eV": {"zero-point": -0.03, "spin–orbit": -0.18}}, {"dissociative ionisation": "e⁻ + NiClBr → NiCl⁺ + Br + 2 e⁻", "eV": {"ωB97M-V": 12.31, "PBE0-D3(BJ)": 12.42, "r²SCAN-D4": 12.58, "B2GP-PLYP-D3(BJ)": 12.43, "CCSD(T)": 12.52}, "agreement": "They agree on its sign, and span 0.27 eV (2% of ωB97M-V's).", "of_which_eV": {"zero-point": -0.03, "spin–orbit": -0.15}, "dissociation_energy_of_NiClBr⁺_into_these_in_ωB97M-V_eV": 1.56}, {"dissociative ionisation": "e⁻ + NiClBr → NiCl + Br⁺ + 2 e⁻", "eV": {"ωB97M-V": 14.81, "PBE0-D3(BJ)": 15.12, "r²SCAN-D4": 15.58, "B2GP-PLYP-D3(BJ)": 15.4, "CCSD(T)": 15.02}, "agreement": "They agree on its sign, and span 0.77 eV (5% of ωB97M-V's).", "of_which_eV": {"zero-point": -0.03, "spin–orbit": -0.23}, "dissociation_energy_of_NiClBr⁺_into_these_in_ωB97M-V_eV": 4.05}, {"dissociative attachment": "e⁻ + NiClBr → NiCl⁻ + Br", "eV": {"ωB97M-V": 1.76, "PBE0-D3(BJ)": 1.93, "r²SCAN-D4": 2.12, "B2GP-PLYP-D3(BJ)": 2.06, "CCSD(T)": 1.95}, "agreement": "They agree on its sign, and span 0.36 eV (20% of ωB97M-V's).", "of_which_eV": {"zero-point": -0.04, "spin–orbit": -0.15}, "dissociation_energy_of_NiClBr⁻_into_these_in_ωB97M-V_eV": 4.81}, {"dissociative attachment": "e⁻ + NiClBr → NiCl + Br⁻", "eV": {"ωB97M-V": -0.13, "PBE0-D3(BJ)": 0.11, "r²SCAN-D4": 0.44, "B2GP-PLYP-D3(BJ)": 0.5, "CCSD(T)": 0.09}, "agreement": "They disagree on its sign, and span 0.63 eV (485% of ωB97M-V's).", "of_which_eV": {"zero-point": -0.03, "spin–orbit": -0.02}, "dissociation_energy_of_NiClBr⁻_into_these_in_ωB97M-V_eV": 2.93}, {"ion pair": "e⁻ + NiClBr → NiCl⁺ + Br⁻ + e⁻", "eV": {"ωB97M-V": 9.08, "PBE0-D3(BJ)": 9.16, "r²SCAN-D4": 9.26, "B2GP-PLYP-D3(BJ)": 9.2, "CCSD(T)": 9.26}, "agreement": "They agree on its sign, and span 0.18 eV (2% of ωB97M-V's).", "of_which_eV": {"zero-point": -0.03, "spin–orbit": 0.0}}]}], "notes": ["In ωB97M-V the lowest dissociative ionisation here is e⁻ + NiClBr → NiCl⁺ + Br + 2 e⁻, at 12.31 eV. It's the lowest in the other methods too.", "In ωB97M-V the lowest dissociative attachment here is e⁻ + NiClBr → NiCl + Br⁻, at -0.13 eV. Another is lower in B2GP-PLYP-D3(BJ)."]}, "structures": [{"species": "NiClBr", "spin": "triplet", "⟨S²⟩_in_ωB97M-V": 2.01, "spins_relaxed": ["singlet", "triplet"], "starts_relaxed": {"by the learned potential": 14, "by DFT": 11}, "in_ωB97X-D3(BJ)": {"parts": [{"part": "Ni", "count": 1, "Hirshfeld_charge_e": 0.38, "Hirshfeld_spin": 1.64}, {"part": "Cl", "count": 1, "distances_Å": {"Ni–Cl": 2.068}, "Hirshfeld_charge_e": -0.21, "Hirshfeld_spin": 0.18}, {"part": "Br", "count": 1, "distances_Å": {"Ni–Br": 2.198}, "Hirshfeld_charge_e": -0.17, "Hirshfeld_spin": 0.19}], "angles_degrees": {"Br–Ni–Cl": [180]}, "zero_point_energy_eV": 0.056, "harmonic_wavenumbers_cm⁻¹": "68 69 278 486", "atoms_Å": "Ni 0.000 0.000 0.000; Cl -0.954 1.162 1.420; Br 1.016 -1.234 -1.509"}}, {"species": "NiClBr⁺", "spin": "quartet", "⟨S²⟩_in_ωB97M-V": 3.76, "spins_relaxed": ["doublet", "quartet", "sextet"], "electronic_energies_of_other_low_spins_over_this_one_eV": {"doublet": {"ωB97M-V": 0.09, "PBE0-D3(BJ)": 0.11, "r²SCAN-D4": 0.37, "B2GP-PLYP-D3(BJ)": 0.09, "note": "This is a mixture of spins (⟨S²⟩ is 1.49 in ωB97M-V), so the pure doublet's gap may differ much."}}, "starts_relaxed": {"by the learned potential": 54, "by DFT": 15}, "in_ωB97X-D3(BJ)": {"parts": [{"part": "Ni", "count": 1, "Hirshfeld_charge_e": 0.57, "Hirshfeld_spin": 1.68}, {"part": "Cl", "count": 1, "distances_Å": {"Ni–Cl": 2.025}, "Hirshfeld_charge_e": 0.02, "Hirshfeld_spin": 0.38}, {"part": "Br", "count": 1, "distances_Å": {"Ni–Br": 2.337}, "Hirshfeld_charge_e": 0.41, "Hirshfeld_spin": 0.94}], "angles_degrees": {"Br–Ni–Cl": [179]}, "zero_point_energy_eV": 0.049, "harmonic_wavenumbers_cm⁻¹": "27 62 186 508", "atoms_Å": "Ni 0.000 0.000 0.000; Cl -0.938 1.140 1.385; Br 1.101 -1.323 -1.581"}}, {"species": "NiClBr⁻", "spin": "doublet", "⟨S²⟩_in_ωB97M-V": 0.76, "starts_relaxed": {"by the learned potential": 22, "by DFT": 7}, "in_ωB97X-D3(BJ)": {"parts": [{"part": "Ni", "count": 1, "Hirshfeld_charge_e": -0.08, "Hirshfeld_spin": 0.95}, {"part": "Cl", "count": 1, "distances_Å": {"Ni–Cl": 2.159}, "Hirshfeld_charge_e": -0.46, "Hirshfeld_spin": 0.03}, {"part": "Br", "count": 1, "distances_Å": {"Ni–Br": 2.292}, "Hirshfeld_charge_e": -0.46, "Hirshfeld_spin": 0.02}], "angles_degrees": {"Br–Ni–Cl": [179]}, "zero_point_energy_eV": 0.045, "harmonic_wavenumbers_cm⁻¹": "42 88 220 375", "atoms_Å": "Ni 0.000 0.000 0.000; Cl -0.410 0.979 1.880; Br 0.417 -1.016 -2.012"}}], "notes_on_the_results": {"doubts": ["The doublet of NiClBr⁺ lies too close to its quartet to be sure of its spin.", "The methods disagree on the spin of NiBr⁺: the singlet is lower in B2GP-PLYP-D3(BJ), by up to 0.05 eV. The relaxed NiBr⁺ is taken as the triplet in every method.", "The methods disagree on the spin of NiBr⁻: the singlet is lower in B2GP-PLYP-D3(BJ), by up to 0.55 eV. The relaxed NiBr⁻ is taken as the triplet in every method.", "In B2GP-PLYP-D3(BJ), NiBr⁻ slid away from the electronic state that it started in.", "In the reference determinant of B2GP-PLYP-D3(BJ), NiCl is a mixture of spins (⟨S²⟩ is 1.59, against 0.75 for a pure doublet), which makes B2GP-PLYP-D3(BJ) less sure.", "In ωB97M-V and B2GP-PLYP-D3(BJ), NiCl slid away from the electronic state that it started in.", "The methods disagree on the spin of NiCl⁻: the singlet is lower in B2GP-PLYP-D3(BJ), by up to 0.49 eV. The relaxed NiCl⁻ is taken as the triplet in every method.", "The lowest state of NiClBr⁻ at the neutral's structure differs from the neutral's by more than one electron's orbital, so a spectrum's first strong band may be another's.", "The lowest state of NiClBr at the anion's structure differs from the anion's by more than one electron's orbital, so a spectrum's first strong band may be another's.", "In r²SCAN-D4 the adiabatic ionisation energy is above the vertical one, by up to 0.12 eV in electronic energy, which a method's own lowest structures and states couldn't give. These are single points on ωB97X-D3(BJ)'s, so at least one of the two values is poor there."]}, "run_times": ["search over shapes, conformers and spins, with the learned potential OrbMol-v2 (3 atoms): 9 s on 4 vCPUs (AMD EPYC).", "ωB97X-D3(BJ) relaxations of a neutral species, with its vibrations, and its single points in four functionals and with spin–orbit coupling, and its ions at that structure, its Hartree–Fock orbitals and its dipole in small fields, in PySCF, 5 runs (1 to 3 atoms): 18 to 861 s each on 4 vCPUs (AMD EPYC).", "CCSD(T) in a quadruple-zeta basis, in PySCF, 12 runs (2 to 3 atoms): 107 to 717 s each on 8 vCPUs (AMD EPYC, Intel Xeon).", "search over the ions' shapes, conformers and spins, with the learned potential OrbMol-v2 (3 atoms): 26 s on 4 vCPUs (AMD EPYC).", "ωB97X-D3(BJ) relaxations of a cation, with its vibrations, and its single points in four functionals and with spin–orbit coupling, in PySCF, 5 runs (1 to 3 atoms): 14 to 667 s each on 4 vCPUs (AMD EPYC).", "ωB97X-D3(BJ) relaxations of an anion, with its vibrations, and its single points in four functionals and with spin–orbit coupling, in PySCF, 5 runs (1 to 3 atoms): 13 to 524 s each on 4 vCPUs (AMD EPYC, Intel Xeon).", "CCSD(T) in a quadruple-zeta basis, in PySCF, 6 runs (1 atoms): 6 to 16 s each on 4 vCPUs (AMD EPYC)."]}